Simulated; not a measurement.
{"formula": "La2Zn3GaGe4", "space_group": "P-4m2", "property": "electric field gradients and quadrupole couplings", "method": {"name": "r²SCAN", "program": "our DFT code", "known_error": "In our tests on 74 crystals, 83 quadrupole couplings of various elements lay typically 10% from the measured ones, and within 25% four times in five, though small ones can be far off."}, "notes": ["The gradients are for atoms at rest. Vzz is the tensor's principal value of largest size. A coupling is the size of eQVzz/h, for the isotope's tabulated quadrupole moment Q (Stone, IAEA, INDC(NDS)-0833, 2021). A site's number counts its element's sites in the structure's order."], "caution": "Some of these results are doubtful; see the notes after them.", "structure": {"cell": {"a": 4.58, "c": 9.668}, "sites": [["La", "2g", 0, 0.5, 0.2567], ["Zn", "1a", 0, 0, 0], ["Zn", "2g", 0, 0.5, 0.6208], ["Ga", "1b", 0.5, 0.5, 0], ["Ge", "1c", 0.5, 0.5, 0.5], ["Ge", "1d", 0, 0, 0.5], ["Ge", "2g", 0, 0.5, 0.8738]], "relaxed_in": "r²SCAN", "starting_structure": "a calculated one from the Alexandria database"}, "values": {"sites": {"La": {"Vzz_1e21_V_per_m2": 0.61, "asymmetry": 0.69, "isotope": "139La", "quadrupole_coupling_size_MHz": 3.02, "highest_NQR_line_MHz": 0.614}, "Zn1": {"Vzz_1e21_V_per_m2": -0.89, "asymmetry": 0.0, "isotope": "67Zn", "quadrupole_coupling_size_MHz": 2.62, "highest_NQR_line_MHz": 0.787}, "Zn2": {"Vzz_1e21_V_per_m2": -1.39, "asymmetry": 0.01, "isotope": "67Zn", "quadrupole_coupling_size_MHz": 4.09, "highest_NQR_line_MHz": 1.23}, "Ga": {"Vzz_1e21_V_per_m2": -6.32, "asymmetry": 0.0, "Vzz_axis": "along c", "isotope": "69Ga", "quadrupole_coupling_size_MHz": 26.2, "highest_NQR_line_MHz": 13.1}, "Ge1": {"Vzz_1e21_V_per_m2": -11.4, "asymmetry": 0.0, "isotope": "73Ge", "quadrupole_coupling_size_MHz": 54.2, "highest_NQR_line_MHz": 9.04}, "Ge2": {"Vzz_1e21_V_per_m2": -11.5, "asymmetry": 0.0, "isotope": "73Ge", "quadrupole_coupling_size_MHz": 54.7, "highest_NQR_line_MHz": 9.12}, "Ge3": {"Vzz_1e21_V_per_m2": 4.52, "asymmetry": 0.44, "isotope": "73Ge", "quadrupole_coupling_size_MHz": 21.4, "highest_NQR_line_MHz": 3.52}}}, "ground_state": {"method": "r²SCAN", "program": "our DFT code", "energy_above_hull_meV_per_atom": 74, "magnetic_order": "none"}, "repeats": [{"of": "a calculation of field gradients", "report": ["Electric field gradients at Ga, by VASP in r²SCAN, for the crystal at rest. Vzz is the tensor's principal value of largest size, in 10²¹ V/m², and η its asymmetry. C_Q is the size of eQVzz/h, for ⁶⁹Ga, which has spin 3/2 and Q = +171 mb. Every atom is held where it was in our DFT code's calculation of the field gradients.", "Ga: Vzz = −5.75 along c and η = 0, so ⁶⁹Ga has C_Q = 23.8 MHz and its NQR line at 11.9 MHz.", "Vzz at other sites: La +0.66, Zn1 −0.73, Zn2 −1.42, Ge1 −10.6, Ge2 −10.7, Ge3 +4.23.", "In our tests in r²SCAN, gradients of over 10²¹ V/m² differed between the two codes by 2.5% in the median, and by 14% or more at one site in ten.", "The number of sites follows from the structure, which the repeat holds, so it isn't checked."]}], "notes_on_the_results": {"notes": ["By Löwdin's projections, Ga's p orbital along the axis of Vzz holds 0.80 electrons, and the two across it 0.68 each on average. These counts move charge from anions to cations, so they compare only between sites with like neighbours, and to about 0.03 electron. In our tests an imbalance of under 0.2 electron followed the gradient poorly.", "At La, Zn1, Zn2, Ge1, Ge2 and Ge3, a coarser mesh of k-points may change the gradient by up to a quarter, or by 0.04 × 10²¹ V/m² where it is small."]}, "run_times": {"this_property": ["Our DFT code, r²SCAN single point with electric field gradients, 2 runs (10 atoms): 17 s (968 k-points) and 37 s (1,960 k-points) on 16 vCPUs (AMD EPYC).", "Our DFT code, r²SCAN single point (10 atoms, 432 k-points): 37 s on 4 vCPUs (AMD EPYC).", "Together these used 17 vCPU-minutes."]}}